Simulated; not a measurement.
{"formula": "Sr8PtAgAu2", "space_group": "P2/m", "property": "Mössbauer parameters", "of": {"nucleus": "197Au"}, "method": {"name": "r²SCAN", "program": "dft", "known_error": "Those of linear gold(I) were 11 to 38% too small, and those of square-planar gold(III) up to 1.9 mm/s off, most of all where the measured one is near zero."}, "notes": ["Spin–orbit coupling is left out, which can move the gradients at and beside Pt and Au. In our tests it moved some heavy elements' by next to nothing, and Bi's in Bi₂Se₃ by over half.", "The line was fitted to shifts from −1.47 to +2.45 mm/s, so one outside that range may be further off."], "structure": {"cell": {"a": 7.256, "b": 9.106, "c": 7.492, "beta": 90.18}, "sites": [["Sr", "2m", 0.2603, 0, 0.6835], ["Sr", "2n", 0.2734, 0.5, 0.6675], ["Sr", "4o", 0.2291, 0.2366, 0.1731], ["Pt", "1a", 0, 0, 0], ["Ag", "1b", 0, 0.5, 0], ["Au", "2l", 0.5, 0.2446, 0.5]], "relaxed_in": "r²SCAN", "starting_structure": "a calculated one from the Alexandria database"}, "values": {"sites": {"Au": {"isomer_shift_mm_per_s": null, "quadrupole_splitting_mm_per_s": -0.3, "Vzz_1e21_V_per_m2": -2.8, "asymmetry": 0.28, "Vzz_axis": "at 81° to its shortest bond (to Sr)"}}}, "ground_state": {"method": "r²SCAN", "program": "dft", "energy_above_hull_meV_per_atom": 21, "magnetic_order": "none"}, "notes_on_the_results": {"notes": ["The parameters are for atoms at rest. Velocities are for the γ ray of 77.3 keV. The splitting has the sign of eQVzz, for the ground level's tabulated quadrupole moment Q of +547 mb (Stone, IAEA, INDC(NDS)-0833, 2021).", "At Au the isomer shift comes out as +8.52 mm/s.", "At Au, a coarser mesh of k-points changes the quadrupole splitting by 0.03 mm/s.", "By Löwdin's projections in the DFT code, Au's d orbitals hold 9.69 electrons, and dxy + dx²−y² − (dxz + dyz)/2 − dz² is 0.00, with z along the axis of Vzz. These counts move charge from anions to cations, so they compare only between sites with like neighbours, and to about 0.03 electron. A positive imbalance makes Vzz more positive, but uneven p orbitals, which aren't counted, often outweigh it.", "The isomer shift is against a source in Pt, from the density at the nucleus by a straight line that is fitted to the measured shifts of 12 sites. It misses those by nearly a fifth of their range, so the shift isn't given as a value."]}, "run_times": {"this_property": ["r²SCAN single point with electric field gradients (12 atoms, 360 k-points): 1.7 min on 4 vCPUs (Intel Xeon).", "r²SCAN single point with electric field gradients on a coarser k-mesh as a check (12 atoms, 200 k-points): 90 s on 4 vCPUs (Intel Xeon).", "r²SCAN single point (12 atoms, 200 k-points): 28 s on 16 vCPUs (AMD EPYC).", "Together these used 20 vCPU-minutes."]}}